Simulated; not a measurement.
{"material": "amorphous Ta₅₀Nb₃₅La₁₅ oxide", "nominal_atomic_percent": {"La": 4.48, "Nb": 10.45, "O": 70.15, "Ta": 14.93}, "how_its_cells_were_made": "The learned potential PET-MAD-S 1.6 cooled 6 melts of about 100 atoms (starting temperature 3900 to 4500 K) at 86 to 99 K/ps, with its pressure corrected to DFT's, to 45% of their starting temperature, and then to 300 K in a few ps. VASP, in r²SCAN+rVV10 without spin, then relaxed each glass's atoms and volume at 0 K. Springs kept the hot anions from pairing. So fast a quench leaves more disorder than a real glass has, and the composition may really crystallise or unmix.", "cell": "Number 4 of 6. One cell's values scatter about the glass's.", "atoms_in_the_cell": {"La": 4, "Nb": 11, "O": 71, "Ta": 15}, "structure": {"method": "A learned potential's quench, last relaxed in r²SCAN+rVV10 by our DFT code.", "cubic_cell_side_angstrom": 11.224, "positions_angstrom": {"La": [[7.22, 4.12, 7.67], [7.12, 3.66, 1.75], [9.13, 7.14, 4.43], [3.95, 11.05, 10.17]], "Nb": [[3.51, 2.41, 7.47], [7.76, 8.83, 10.04], [2.78, 3.26, 0.88], [9.37, 6.46, 0.2], [1.93, 2.71, 4.49], [2.29, 8.38, 1.65], [3.51, 9.17, 6.55], [8.85, 1.15, 5.82], [6.21, 0.56, 7.05], [2.77, 5.72, 6.38], [7.97, 1.37, 9.64]], "O": [[5.37, 10.71, 0.65], [2.56, 4.7, 10.64], [10.23, 0.31, 4.65], [2.62, 7.56, 5.99], [2.87, 4.12, 7.69], [2.65, 9.8, 8.1], [7.1, 2.94, 9.86], [3.19, 6.46, 8.53], [2.55, 3.21, 2.75], [8.97, 4.56, 0.26], [4.49, 6.86, 10.93], [0.45, 3.87, 9.02], [4.36, 8.44, 1.88], [8.36, 8.1, 8.32], [1.25, 7.47, 9.97], [3.8, 1.87, 9.15], [1.94, 9.25, 3.28], [11.08, 9.29, 8.48], [0.03, 2.91, 3.31], [0.43, 8.43, 1.17], [3.47, 2.53, 5.42], [10.45, 9.19, 3.38], [4.83, 8.24, 7.39], [7.97, 9.35, 0.71], [4.56, 11.01, 6.75], [8.92, 11.04, 2.26], [7.1, 1.17, 5.3], [6.59, 9.87, 3.1], [4.29, 9.38, 4.75], [8.56, 10.41, 9.33], [6.02, 5.82, 8.72], [5.48, 2.37, 7.12], [4.49, 4.31, 1.21], [4.69, 5.42, 6.15], [1.18, 11.05, 9.63], [0.86, 3.05, 0.45], [11.04, 5.51, 10.69], [9.69, 2.37, 1.13], [8.87, 2.24, 3.9], [10.34, 0.16, 7.22], [1.9, 1.28, 7.32], [6.23, 0.36, 8.93], [4.61, 6.58, 3.51], [8.03, 1.64, 7.63], [10.4, 5.37, 5.55], [6.74, 7.49, 4.35], [9.93, 8.2, 10.64], [5.92, 8.78, 9.7], [9.78, 2.15, 9.7], [7.52, 5.5, 5.74], [9.32, 7.35, 1.87], [2.13, 4.91, 4.94], [6.42, 1.55, 2.34], [7.89, 10.55, 6.64], [7.8, 6.87, 10.61], [1.67, 0.86, 4.35], [9.87, 8.62, 6.01], [2.41, 9.44, 0.02], [6.46, 6.07, 1.66], [0.49, 3.15, 5.83], [7.76, 0.77, 0.13], [9.07, 4.89, 3.25], [6.1, 4.14, 3.77], [9.37, 4.85, 8.2], [9.31, 3.1, 6.19], [10.6, 10.44, 0.16], [0.34, 0.17, 2.39], [1.32, 10.04, 5.95], [3.36, 1.66, 0.5], [2.55, 6.58, 1.7], [0.93, 5.78, 7.48]], "Ta": [[9.32, 9.51, 7.51], [9.99, 3.81, 4.41], [0.64, 10.42, 4.15], [10.11, 1.32, 2.59], [1.53, 5.67, 9.47], [6.83, 11.16, 1.63], [5.35, 8.56, 3.51], [4.65, 6.18, 1.48], [0.55, 9.28, 10.37], [10.52, 3.49, 10.79], [4.9, 7.13, 9.1], [0.95, 10.96, 7.73], [10.85, 4.34, 7.26], [5.93, 5.64, 4.74], [9.82, 9.35, 1.51]]}}, "density": {"method": "The volume that VASP's r²SCAN+rVV10 gave after the learned potential's quench.", "known_error": "It was 4% from the measured density (root mean square) in 45 oxide glasses and dense films.", "g_per_cm3": 6.37}, "thermal_conductivity": {"method": "Calculated by the harmonic theory of Allen and Feldman, in r²SCAN+rVV10 without spin, by our plane-wave PAW DFT code. That relaxed the cell's atoms again at its volume, to 0.003 eV/Å, and found its force constants by perturbation theory, at 500 eV and Γ. They were interpolated to 4×4×4 wavevectors, with the long-ranged forces of the Born charges. A mode's diffusivity sums its couplings to the others by the heat flux, and we gave that sum's delta function a Gaussian's standard deviation of 1.1 meV, which is four spacings of the lower half of the modes. The modes have Bose–Einstein statistics, and the structure is frozen at every temperature. Anharmonicity, the long free paths of sound waves, any electrons' heat and a film's interfaces are left out.", "known_error": "It usually reads low, and it failed its check on films. For about 55 bulk oxide glasses at room temperature, it gave a median 0.8 of the measured value, and 0.65 to 1.1 for eight in ten. About a quarter of those were measured as diffusivities, which we multiplied by our own heat capacities. For 19 oxide and nitride films the median was 0.8 too, but that range was 0.5 to 1.6, and it predicted the changes between one laboratory's films no better than assuming none. In–Zn and In–Ga–Zn oxides read 0.45 to 0.75, and no oxide of Hf or Zr could be checked. Other temperatures are nearly unchecked, and the cold values can be much lower still, as Si₃N₄'s was at 100 K.", "at_300_k_w_per_m_k": 0.643, "along_x_y_and_z_at_300_k_w_per_m_k": [0.622, 0.626, 0.68], "by_temperature_w_per_m_k": {"100 K": 0.333, "150 K": 0.449, "200 K": 0.534, "250 K": 0.596, "300 K": 0.643, "400 K": 0.703, "500 K": 0.739, "600 K": 0.761}}, "dielectric_response": {"method": "Perturbation theory in r²SCAN+rVV10 by our DFT code, on a shifted 2×2×2 mesh, with the ions' part from the harmonic modes at Γ. One soft mode can dominate that part in a cell.", "known_error": "These weren't themselves checked against measurements. In 356 oxide cells both constants were a median 2% above those of a method in VASP, whose static constant erred by about 25% against measured oxides. That one was 1.6 to 1.8 times too high for five of nine films with much La or Zr, and only 0.4 to 0.6 of the four highest measured constants, those of Nb₂O₅, SrTa₂O₆, LaLuO₃ and a bismuth borate.", "electronic_dielectric_constant": 4.34, "static_dielectric_constant": 21.0, "mean_born_charges_e": {"La": 4.69, "Nb": 5.96, "O": -2.42, "Ta": 5.82}}, "run_times": ["r²SCAN+rVV10 relaxation, perturbation theory with a field and Allen–Feldman sums in our DFT code (101 atoms): 555 s on 16 vCPUs (AMD EPYC)."]}